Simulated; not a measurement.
{"formula": "Cr3PtP4", "space_group": "Pm", "property": "relaxed structure and formation energy", "method": {"name": "r²SCAN", "program": "dft", "known_error": "On magnetic metals in our tests, it missed measured formation enthalpies by 0.08 eV per atom and volumes by 2% on average. Its competing phases and elements may have used any of our builds. Put on one zero, their energies agreed within 0.13 meV per atom in nine of ten, but about one magnetic run in fifty ended in another state."}, "notes": ["The values with spin–orbit coupling rest on a further run, with no atom moved and the spins started along c. All the others leave it out.", "The hull is built from a list of measured and predicted phases of these elements, in the same method. Most of those were relaxed by a learned potential and then loosely by DFT, which in a few left the potential's cell as it was.", "In our tests the cohesive energies of 22 transition metals missed by 0.4 eV per atom on average, and a compound carries its elements' errors in proportion.", "The states at the Fermi level are averaged over about 0.1 eV.", "A label such as Cr1 counts that element's sites, in the structure's order.", "Our list of phases has no other structure of this formula, so none was compared.", "r²SCAN puts the magnetic metals Cr, Fe and Co too low in energy beside many of their compounds, so one that has been made can seem unstable, most of all where that element is among its competing phases. In our tests, the formation energies of CoSb, Co₂P, Zr₂Co, HfCo₂, FeGe, FeSi and Cr₃Si lay about 0.1 to 0.2 eV per atom above measured ones, but those of Pt's alloys with Cr or Fe (CrPt₃, FePt, FePt₃ and Fe₃Pt) lay about as far below.", "r²SCAN can give a metal moments that are too large, or that the real one lacks, and can choose the wrong order.", "r²SCAN's large moments on Cr made several metals' volumes over 5% too large in our tests."], "values": {"formation_energy_eV_per_atom": -0.497, "energy_above_hull_meV_per_atom": 122, "cohesive_energy_eV_per_atom": 4.21, "band_gap_eV": 0.0, "states_at_fermi_level_per_eV_per_atom": 0.41, "unenhanced_sommerfeld_coefficient_mJ_per_K2_per_mol_of_atoms": 0.96, "density_g_per_cm3": 7.06, "volume_Å3_per_atom": 13.97, "magnetic_order": "ferrimagnetic", "kind_of_order_is_decided_in_this_method": true, "net_moment_μB_per_formula_unit": 3.68, "formation_energy_with_spin_orbit_eV_per_atom": -0.493, "band_gap_with_spin_orbit_eV": 0.0, "states_at_fermi_level_with_spin_orbit_per_eV_per_atom": 0.41, "dimensions_of_bonding": 3, "is_polar": true, "nearest_neighbours_Å": {"Cr–P": 2.32, "Pt–P": 2.45}, "neighbours": {"Cr1 and Cr3": "6 P at 2.33 to 2.53 Å, 2 Cr at 2.73 to 2.96 Å and 2 Pt at 2.74 to 3.02 Å [CrP₆ octahedron, angles 68 to 105°]", "Cr2": "6 P (1 at 2.32, 2 at 2.38 and 3 at 2.39 Å) and 4 Cr (1 at 2.73, 1 at 2.74 and 2 at 2.96 Å) [CrP₆ octahedron, angles 71 to 104°]", "Pt": "6 P at 2.45 to 2.61 Å and 4 Cr (1 at 2.74, 1 at 2.77 and 2 at 3.02 Å) [PtP₆ octahedron, angles 73 to 105°]", "P1": "4 Cr (1 at 2.39, 1 at 2.43 and 2 at 2.47 Å), 2 Pt at 2.51 Å and 2 P at 2.77 Å", "P2": "4 Cr (1 at 2.32, 1 at 2.41 and 2 at 2.44 Å) and 2 Pt at 2.48 Å", "P3": "5 Cr (1 at 2.33, 2 at 2.38 and 2 at 2.42 Å) and 1 Pt at 2.61 Å", "P4": "5 Cr (2 at 2.39, 1 at 2.47 and 2 at 2.53 Å), 1 Pt at 2.45 Å and 2 P at 2.77 Å"}, "shortest_distances_of_other_pairs_Å": {"Pt–Pt": 3.47}, "lowest_mixture_of_other_formulas": [{"formula": "CrP", "space_group": "Pnma", "share_of_atoms": 0.667, "formation_energy_eV_per_atom": -0.571, "structure_is_from": "the Materials Project"}, {"formula": "PtP2", "space_group": "Pa-3", "share_of_atoms": 0.25, "formation_energy_eV_per_atom": -0.794, "structure_is_from": "the Materials Project"}, {"formula": "CrPt", "space_group": "P4/mmm", "share_of_atoms": 0.083, "formation_energy_eV_per_atom": -0.477, "structure_is_from": "the Materials Project"}], "energy_above_that_mixture_meV_per_atom": 122}, "structure": {"cell": {"a": 5.372, "b": 3.475, "c": 5.988, "beta": 90.5}, "sites": [["Cr", "1a", 0, 0, 0], ["Cr", "1a", 0.4998, 0, 0.0855], ["Cr", "1b", 0.519, 0.5, 0.4859], ["Pt", "1b", 0.017, 0.5, 0.5888], ["P", "1a", 0.3225, 0, 0.7172], ["P", "1a", 0.8052, 0, 0.3609], ["P", "1b", 0.2253, 0.5, 0.1975], ["P", "1b", 0.6879, 0.5, 0.8705]], "relaxed_in": "r²SCAN", "before_relaxation": {"source": "a guess, made by putting other elements into another crystal's structure, and relaxing or resizing it with learned potentials", "space_group": "Pm", "cell": {"a": 5.487, "b": 3.379, "c": 6.168, "beta": 90.04}, "sites": [["Cr", "1a", 0, 0, 0], ["Cr", "1a", 0.4995, 0, 0.0629], ["Cr", "1b", 0.5025, 0.5, 0.4926], ["Pt", "1b", 0.0037, 0.5, 0.5647], ["P", "1a", 0.2977, 0, 0.7089], ["P", "1a", 0.7805, 0, 0.3486], ["P", "1b", 0.2192, 0.5, 0.1976], ["P", "1b", 0.708, 0.5, 0.8608]]}}, "notes_on_the_results": {"notes": ["DFT reaches this structure both by itself and after a learned potential has taken the relaxation's first steps. No distortion of lower symmetry was looked for, except any that an order of spins or orbitals brings, so the crystal may be unstable against one.", "Through its 6 P, Cr1 shares faces with 2 Cr, edges with 2 Cr and 4 Pt, and corners with 12 Cr (Cr–P–Cr 122 to 135°). Through its 6 P, Cr2 shares faces with 2 Cr, edges with 6 Cr, and corners with 4 Cr (Cr–P–Cr 128 to 134°) and 8 Pt. Through its 6 P, Cr3 shares faces with 2 Pt, edges with 6 Cr, and corners with 8 Cr (Cr–P–Cr 122 to 135°) and 4 Pt. Through its 6 P, Pt shares faces with 2 Cr, edges with 4 Cr and 2 Pt, and corners with 12 Cr.", "The formation energy is relative to antiferromagnetic bcc Cr, fcc Pt and black P (measured enthalpies usually start from red P or else from white P, which lies higher)."]}, "run_times": {"relaxation_and_ground_state": ["The learned potential PET-OMat, first guess at the structure, which DFT may not use (8 atoms): 9 s on 4 vCPUs (Intel Xeon).", "r²SCAN single point, 4 runs (8 atoms): from 11 s (420 k-points, light settings) to 29 s (90 k-points, spin-polarised) on 4 vCPUs, summing to 91 s.", "r²SCAN single point, 91 runs (spin-polarised): from 5 s (8 atoms, 336 k-points, light settings) to 90 s (32 atoms, 128 k-points, light settings) on 16 vCPUs, summing to 31 min.", "r²SCAN relaxation, 12 runs (spin-polarised): from 16 s (8 atoms, 144 k-points, 7 steps) to 72 s (16 atoms, 180 k-points, 8 steps) on 16 vCPUs, summing to 6.4 min.", "r²SCAN single point with band energies (8 atoms, 792 k-points, bands at 496 k-points, spin-polarised): 19 s on 16 vCPUs (AMD EPYC).", "r²SCAN single point with density of states (8 atoms, 180 k-points, 1,440-point k-mesh for the density of states, spin-polarised): 14 s on 16 vCPUs (AMD EPYC).", "r²SCAN+SOC single point with density of states (8 atoms, 180 k-points, 1,440-point k-mesh for the density of states): 47 s on 16 vCPUs (AMD EPYC).", "Together these used 11 vCPU-hours."]}}